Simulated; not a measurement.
{"series": "Single impacts of Ar at 75 eV on amorphous SiO₂, along the normal, aimed at a point 0.1 Å from the highest atom of the first element in the host's formula", "what_changes": "the surface's ending or coverage, and with it the atoms at the aim", "about": "These values are gathered from the members' own records, and the series may have further members that aren't given here. A pair of members is compared in the methods that have both. The methods disagree on it if two put it in opposite orders, each by more than any stated margin, and it's otherwise too close to tell if one is within that margin. Signs are counted likewise. A percentage is null where the mean size is within the margin. Agreement between methods doesn't show that they're right.", "quantities": [{"quantity": "the share of its energy that the projectile takes away, in %", "methods_and_checks": ["Each value is from one trajectory of a neutral atom into a slab at rest, by Born–Oppenheimer dynamics in VASP in the functional that is named. It hasn't been checked against measurements. The periodic cells are small, which can change what leaves and the damage. Such cells were tested against much larger ones with Ar, on a learned potential. Where either cell lost an atom off its top, both lost as many in about 70%. The counts of broken bonds differed by 28% of their mean. Bonds are judged by distance."], "members": [{"member": "a rearranged form of amorphous SiO₂ with F", "note": "In r²SCAN: The Ar is reflected, and keeps 7.89 eV (10.5% of its energy). Nothing else leaves within 167 fs. Loose when it was stopped, with its fate open: F (8.8 Å beneath the host's top, going down with 0.5 eV along the normal). The computing time ran out before the impact was over, so the slab wasn't relaxed. The run in r²SCAN was stopped early, at 167 fs. Its own record lists a doubt.", "r²SCAN": 10.5}, {"member": "amorphous SiO₂ with 1.4 free OH per nm²", "note": "In r²SCAN: The Ar is reflected, and keeps 2.03 eV (2.7% of its energy). Knocked out through the back: O. The impact reaches the slab's back, so the slab wasn't relaxed. Its own record lists a doubt.", "r²SCAN": 2.7}]}, {"quantity": "the projectile's greatest depth beneath the top layer of Si atoms, in Å", "methods_and_checks": ["Each value is from one trajectory of a neutral atom into a slab at rest, by Born–Oppenheimer dynamics in VASP in the functional that is named. It hasn't been checked against measurements. That layer's height is the one above which the slab at rest has about one such atom per 30 Å²."], "members": [{"member": "a rearranged form of amorphous SiO₂ with F", "note": "Its highest Si, which is bonded to 3 O and 1 F, lies 1.1 Å above that layer, and its highest atom of any kind 2.3 Å. The run in r²SCAN was stopped early, at 167 fs. Its own record lists a doubt.", "r²SCAN": -1.96}, {"member": "amorphous SiO₂ with 1.4 free OH per nm²", "note": "Its highest Si, which is bonded to 4 O, lies 0.7 Å above that layer, and its highest atom of any kind 1.8 Å. Its own record lists a doubt.", "r²SCAN": -1.61}]}, {"quantity": "the greatest kinetic energy of any of the slab's atoms, in eV", "methods_and_checks": ["Each value is from one trajectory of a neutral atom into a slab at rest, by Born–Oppenheimer dynamics in VASP in the functional that is named. It hasn't been checked against measurements."], "members": [{"member": "a rearranged form of amorphous SiO₂ with F", "note": "The run in r²SCAN was stopped early, at 167 fs. Its own record lists a doubt.", "r²SCAN": 24.15}, {"member": "amorphous SiO₂ with 1.4 free OH per nm²", "note": "Its own record lists a doubt.", "r²SCAN": 27.55}]}, {"quantity": "the potential energy at the step with the greatest force on the projectile, in eV", "methods_and_checks": ["Single points in VASP on structures from one r²SCAN trajectory for each member, counted from the slab at rest and the projectile far away. All the methods share those structures, and what an impact leaves is partly chance, so their agreement doesn't make a jump between members a trend. No such energy has been checked against a measurement."], "members": [{"member": "a rearranged form of amorphous SiO₂ with F", "note": "The run in r²SCAN was stopped early, at 167 fs. Its own record lists a doubt.", "r²SCAN": 23.85, "r²SCAN+rVV10": 23.73, "PBEsol": 23.02, "RPBE": 24.35}, {"member": "amorphous SiO₂ with 1.4 free OH per nm²", "note": "Its own record lists a doubt.", "r²SCAN": 36.12, "r²SCAN+rVV10": 36.01, "PBEsol": 35.02, "RPBE": 36.66}], "agreement": {"margin": 0.2, "all methods": {"on_each_member's_sign": {"agree": 2, "disagree": 0}, "on_each_pair's_order": {"agree": 1, "disagree": 0}}, "r²SCAN+rVV10 against r²SCAN": {"on_each_member's_sign": {"agree": 2, "disagree": 0}, "on_each_pair's_order": {"agree": 1, "disagree": 0}, "mean_difference": -0.115, "mean_absolute_difference_as_percent_of_the_mean_size": 0.4, "mean_absolute_difference_in_changes_between_members_as_percent_of_their_mean_size": 0.1}, "PBEsol against r²SCAN": {"on_each_member's_sign": {"agree": 2, "disagree": 0}, "on_each_pair's_order": {"agree": 1, "disagree": 0}, "mean_difference": -0.965, "mean_absolute_difference_as_percent_of_the_mean_size": 3.2, "mean_absolute_difference_in_changes_between_members_as_percent_of_their_mean_size": 2.2}, "RPBE against r²SCAN": {"on_each_member's_sign": {"agree": 2, "disagree": 0}, "on_each_pair's_order": {"agree": 1, "disagree": 0}, "mean_difference": 0.52, "mean_absolute_difference_as_percent_of_the_mean_size": 1.7, "mean_absolute_difference_in_changes_between_members_as_percent_of_their_mean_size": 0.3}}}]}